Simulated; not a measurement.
{"formula": "Ti4IrZn", "space_group": "C2/m", "property": "electric field gradients and quadrupole couplings", "method": {"name": "r²SCAN", "program": "dft", "known_error": "These runs use's own PAW data, which differ from the ground state's."}, "notes": ["The gradients are for atoms at rest. Vzz is the tensor's principal value of largest size. A coupling is the size of eQVzz/h, for the isotope's tabulated quadrupole moment Q (Stone, IAEA, INDC(NDS)-0833, 2021). A site's number counts its element's sites in the structure's order.", "Spin–orbit coupling is left out, which can move the gradients at and beside Ir. In our tests it moved some heavy elements' by next to nothing, and Bi's in Bi₂Se₃ by over half."], "caution": "Some of these results are doubtful; see the notes after them.", "structure": {"cell": {"a": 10.416, "b": 3.064, "c": 6.164, "beta": 107.33}, "sites": [["Ti", "4i", 0.3382, 0, 0.1655], ["Ti", "4i", 0.339, 0, 0.6738], ["Ir", "2a", 0, 0, 0], ["Zn", "2c", 0, 0, 0.5]], "relaxed_in": "r²SCAN", "starting_structure": "a calculated one from the Alexandria database"}, "values": {"sites": {"Ti1": {"Vzz_1e21_V_per_m2": 2.56, "asymmetry": 0.53, "isotope": "49Ti", "quadrupole_coupling_size_MHz": 15.3, "highest_NQR_line_MHz": 3.19}, "Ti2": {"Vzz_1e21_V_per_m2": 2.23, "asymmetry": 0.78, "isotope": "49Ti", "quadrupole_coupling_size_MHz": 13.3, "highest_NQR_line_MHz": 2.67}, "Ir": {"Vzz_1e21_V_per_m2": -10.7, "asymmetry": 0.0, "Vzz_axis": "at 56° to its shortest bond (to Ti)", "isotope": "191Ir", "quadrupole_coupling_size_MHz": 212, "highest_NQR_line_MHz": 106}, "Zn": {"Vzz_1e21_V_per_m2": 3.25, "asymmetry": 0.69, "isotope": "67Zn", "quadrupole_coupling_size_MHz": 9.59, "highest_NQR_line_MHz": 2.67}}}, "ground_state": {"method": "r²SCAN", "program": "dft", "energy_above_hull_meV_per_atom": 31, "magnetic_order": "none"}, "notes_on_the_results": {"notes": ["By Löwdin's projections in the DFT code, Ir's d orbitals hold 8.03 electrons, and dxy + dx²−y² − (dxz + dyz)/2 − dz² is +0.06, with z along the axis of Vzz. These counts move charge from anions to cations, so they compare only between sites with like neighbours, and to about 0.03 electron. A positive imbalance makes Vzz more positive, but uneven p orbitals, which aren't counted, often outweigh it.", "The gradient at Ir is less sure than the known error says.", "At Ti1, Ti2 and Zn, a coarser mesh of k-points may change the gradient by up to a quarter, or by 0.04 × 10²¹ V/m² where it is small."]}, "run_times": {"this_property": ["r²SCAN single point with electric field gradients (6 atoms, 4,320 k-points): 2.8 min on 4 vCPUs (Intel Xeon).", "r²SCAN single point with electric field gradients on a coarser k-mesh as a check (6 atoms, 2,112 k-points): 1.9 min on 4 vCPUs (Intel Xeon).", "r²SCAN single point (6 atoms, 972 k-points): 59 s on 4 vCPUs (Intel Xeon).", "Together these used 23 vCPU-minutes."]}}